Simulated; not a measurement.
{"formula": "ZnAlAsSe", "space_group": "R3m", "property": "electronic permittivity and Born charges", "method": {"name": "HSE06 perturbation theory, with the ions held, on the structure from r²SCAN", "program": "dft", "known_error": "In our tests of HSE06 on 19 crystals without moments, the electronic permittivity was typically 2% from the measured one, and at worst 35% too low."}, "notes": ["The indices and the reflectance, at normal incidence, hold well below the gap and above the vibrations, and the polarisability is by Clausius and Mossotti's relation. A single permittivity is a mean over directions, and the single index and the reflectance follow from the mean electronic permittivity. The principal indices are listed lowest first, and the birefringence is their spread.", "Tensors have x along a and y in the plane of a and b, and a Born tensor is that of the atom at its site's listed position, with a row for each direction of the field.", "The structure's stability wasn't tested in HSE06.", "The remaining notes are on the crystal's structure and ground state.", "The gap in r²SCAN is typically 20 to 30% too narrow, by our tests."], "structure": {"cell": {"a": 4.011, "c": 19.63}, "sites": [["Zn", "3a", 0, 0, 0], ["Al", "3a", 0, 0, 0.496], ["As", "3a", 0, 0, 0.1234], ["Se", "3a", 0, 0, 0.6205]], "relaxed_in": "r²SCAN", "starting_structure": "a calculated one, made by putting other elements into a structure from the Materials Project or the Crystallography Open Database and relaxing it with the learned potential PET-OMat"}, "values": {"electronic_permittivity": 7.07, "refractive_index": 2.66, "principal_refractive_indices": [2.656, 2.656, 2.667], "birefringence": 0.011, "reflectance_below_the_gap": 0.206, "electronic_polarisability_Å3_per_formula_unit": 14.6, "electronic_permittivity_tensor": [[7.05, 0, 0], [0, 7.05, 0], [0, 0, 7.11]], "born_charges_e": [{"site": "Zn", "mean": 2.0, "tensor": [[1.98, 0, 0], [0, 1.98, 0], [0, 0, 2.06]]}, {"site": "Al", "mean": 2.27, "tensor": [[2.25, 0, 0], [0, 2.25, 0], [0, 0, 2.31]]}, {"site": "As", "mean": -2.05, "tensor": [[-2.19, 0, 0], [0, -2.19, 0], [0, 0, -1.76]]}, {"site": "Se", "mean": -2.22, "tensor": [[-2.03, 0, 0], [0, -2.03, 0], [0, 0, -2.6]]}]}, "ground_state": {"method": "r²SCAN", "program": "dft", "energy_above_hull_meV_per_atom": 1, "magnetic_order": "none"}, "notes_on_the_results": {"notes": ["The field's k-mesh was a little too coarse. So the response is corrected by two thirds of the change that r²SCAN shows from that mesh to a converged one, since HSE06's electronic permittivity changed by about that share in our tests. Uncorrected, its mean is 7.01."]}, "run_times": {"this_property": ["HSE06 single point (4 atoms, 49 k-points): 9 s on 16 vCPUs (AMD EPYC).", "HSE06 DFPT permittivity and Born charges with their ground state, 2 runs (4 atoms): 1.7 min (49 k-points) and 5.1 min (196 k-points) on 16 vCPUs (AMD EPYC).", "r²SCAN DFPT permittivity and Born charges with their ground state (4 atoms, 196 k-points): 46 s on 4 vCPUs (Intel Xeon).", "r²SCAN DFPT permittivity and Born charges with their ground state (4 atoms, 196 k-points, 1,728-point k-mesh for the field's response in a reduced basis): 2.3 min on 16 vCPUs (AMD EPYC).", "Together these used 2.5 vCPU-hours."]}}